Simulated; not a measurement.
{"material": "Ti₃Pt₅ on ZnO(0001)", "family": "contacts to zinc oxide and gallium oxide", "design": {"semiconductor": "ZnO", "face": "(0001)", "contact": "Ti3Pt5"}, "name": "Ti₃Pt₅ on ZnO(0001)", "semiconductor": "ZnO", "semiconductor_face": "(0001)", "contact": "Ti3Pt5", "contact_structure": "relaxed from COD 1522192", "contact_space_group": "Ibam", "spin": "none, so any magnetic order is left out", "terminating_element": null, "segregated_element": null, "method": "Periodic cells of alternating semiconductor and contact, each with two interfaces and its own orientation of the contact, which takes the strain. The learned potential PET-MAD chose each cell's endings and arrangement. Our DFT code then relaxed all but the semiconductor's middle in r²SCAN (PAW, 480 eV). A barrier joins r²SCAN's Fermi level to the bulk's HSE06 band edges through the electrostatic potential in that middle, with spin–orbit coupling in the valence edge. It is the named face's, and the interface energy is the mean of that face's and the opposite one's. The interface energy is against the bulk semiconductor and the strained contact, whose strain energy is the learned potential's, at the chemical potentials given, which are in the middle of any range that is left free, and against the pure element for any added atoms. That with no reservoir has each cell at the potentials that favour it least, of those that the two crystals allow. A relaxation has settled once its forces are under 0.12 eV/Å and the next step promises under 0.03 eV, or once they are under 0.35 eV/Å and two steps have gained under 0.03 eV.", "check_against_measurements": {"summary": "This method failed its comparison with measurements on such contacts. Against published electron barriers of 28 contacts on ZnO and β-Ga₂O₃, it was 0.57 eV off (root mean square), and 0.28 eV too low on average. The difference between two contacts was 0.75 eV off, which is worse than the 0.25 eV of predicting none, as it makes barriers vary with the metal far more than measured ones do. Compounds and interface energies are unchecked. That comparison came before the search was made to favour stoichiometric faces, and a rerun of most of its cases was still worse than predicting none. The calculated gaps of ZnO and β-Ga₂O₃ are only 2.50 and 4.19 eV, against a measured 3.35 (as quoted in Allen's thesis, University of Canterbury, 2008) and 4.88 (as quoted by Mock et al., Physical Review B 96, 245205, 2017), so hole barriers are probably too low. So these values are this method's, and aren't known to be a real contact's.", "properties": {}}, "notes": ["on this polar face the barrier is rough, as the potential's slope in the semiconductor's middle is followed in a straight line to the face", "every interface is clean and at 0 K; the search lets the outer 3 to 4 Å of each crystal mix, which for a reactive metal can take up most or all of the contact, as that may be only 11 Å thick", "the search is short and can miss the lowest arrangement, and the barriers have no image lowering or band bending", "the k-mesh is shifted to leave out the zone's centre, so states at a band's very edge aren't sampled; a negative barrier means that the Fermi level lies in the band, and its size is rough", "VASP supplied the band edges' small steps from the k-mesh to the true extrema, and the spin–orbit shift", "in choosing the cells, any more or less O than a stoichiometric face has was priced at whichever end of the semiconductor's range of chemical potentials favours it least", "the search could add or remove outer atoms, so the element that meets the contact needn't be the one that usually ends this face"], "caution": "Some of these results are doubtful; see the notes after them.", "electron_barrier_eV": -0.66, "hole_barrier_eV": 3.15, "hse06_band_gap_eV": 2.5, "interface_energy_J_per_m2": -0.24, "interface_energy_with_no_reservoir_J_per_m2": 1.0, "values_are": "means over the cells", "cells_without_a_result": 0, "barrier_standard_error_eV": 0.27, "barrier_standard_error_is": "from the 0.27 eV by which such a contact's cells usually scatter", "chemical_potentials_against_the_elements_eV": {"Zn": -1.64, "O": -1.64, "Ti": -1.37, "Pt": -0.82}, "cells": [{"contact_face": "(011)", "contact_strains_percent": [2.9, -5.6], "area_angstrom2": 72.7, "formula": "O70Pt31Ti22Zn66", "electron_barrier_eV": -0.66, "hole_barrier_eV": 3.15, "interface_energy_J_per_m2": -0.24, "rough_electron_barrier_at_the_opposite_face_eV": 0.5, "depth_of_the_deepest_atom_whose_bonding_differs_from_the_bulks_angstrom": 3.5, "k_mesh": [6, 2, 1], "largest_force_eV_per_angstrom": 0.081, "relaxation_settled": true, "thickest_mixed_layer_angstrom": 3.0, "contact_atoms": 53, "contact_atoms_over_3.6_angstrom_from_the_semiconductors": 24, "structure_from_the_learned_potential": {"lattice_angstrom": [[0.0, 5.61, 0.0], [-12.955, 0.0, 0.0], [-4.36, 1.371, 33.913]], "species": ["Ti", "Ti", "Pt", "Pt", "Pt", "Pt", "Pt", "Pt", "Pt", "Pt", "Ti", "Ti", "Zn", "Zn", "Pt", "Ti", "O", "Zn", "O", "O", "O", "O", "O", "O", "O", "Zn", "Ti", "Zn", "Zn", "Zn", "O", "Zn", "Zn", "O", "O", "O", "O", "O", "O", "O", "O", "Zn", "Zn", "Zn", "Zn", "Zn", "Zn", "Zn", "Zn", "O", "O", "O", "O", "O", "O", "O", "O", "Zn", "Zn", "Zn", "Zn", "Zn", "Zn", "Zn", "Zn", "O", "O", "O", "O", "O", "O", "O", "O", "Zn", "Zn", "Zn", "Zn", "Zn", "Zn", "Zn", "Zn", "O", "O", "O", "O", "O", "O", "O", "O", "Zn", "Zn", "Zn", "Zn", "Zn", "Zn", "Zn", "Zn", "O", "O", "O", "O", "O", "O", "O", "O", "Zn", "Zn", "Zn", "Zn", "Zn", "Zn", "Zn", "Zn", "O", "O", "O", "O", "O", "O", "O", "O", "Zn", "Zn", "Zn", "Zn", "Zn", "Zn", "Zn", "Zn", "Zn", "Zn", "Zn", "O", "O", "O", "Zn", "O", "O", "O", "Zn", "O", "O", "Zn", "Zn", "Ti", "Zn", "Zn", "O", "O", "O", "O", "O", "Ti", "Ti", "Pt", "Ti", "Ti", "Ti", "Pt", "Pt", "Pt", "Pt", "Pt", "Pt", "Pt", "Pt", "Pt", "Ti", "Ti", "Ti", "Ti", "Pt", "Pt", "Ti", "Ti", "Pt", "Pt", "Pt", "Pt", "Pt", "Pt", "Pt", "Pt", "Ti", "Ti", "Pt", "Pt", "Ti", "Ti"], "cartesian_positions_angstrom": [[-3.964, 5.112, -15.429], [-10.452, 2.392, -15.254], [-4.25, 2.253, -14.816], [-10.854, 5.093, -14.68], [-8.496, 1.15, -14.356], [-1.95, 3.818, -14.36], [-1.92, 0.878, -14.354], [-8.361, 3.979, -14.128], [-5.865, 0.174, -13.78], [-12.445, 2.472, -13.648], [-6.271, 2.851, -12.997], [-12.925, 5.222, -12.656], [-3.495, 5.294, -12.689], [-2.061, 2.355, -12.412], [-10.554, 0.871, -12.288], [-10.241, 3.541, -12.294], [-5.069, 4.015, -12.232], [-7.98, 0.11, -11.983], [-12.131, 3.693, -11.791], [-7.208, 2.206, -11.623], [-0.714, 0.166, -11.108], [-9.572, 3.724, -10.643], [-3.509, 5.474, -10.64], [-1.717, 2.698, -10.595], [-6.643, 5.368, -10.505], [-12.816, 1.835, -10.375], [-5.086, 4.482, -10.216], [-10.83, 5.165, -10.092], [-9.818, 1.864, -10.083], [-1.778, 4.553, -10.052], [-4.856, 2.685, -10.033], [-6.526, 1.648, -9.915], [-3.217, 1.669, -9.884], [-12.88, 1.898, -8.384], [-11.34, 4.742, -8.289], [-4.884, 4.716, -8.253], [-9.723, 1.865, -8.182], [-1.616, 4.662, -8.14], [-6.552, 1.831, -8.018], [-8.146, 4.668, -7.954], [-3.169, 1.804, -7.957], [-4.869, 2.771, -7.539], [-11.329, 2.875, -7.589], [-12.943, 0.056, -7.589], [-1.514, 2.769, -7.516], [-8.145, 2.849, -7.462], [-6.558, 5.55, -7.452], [-9.694, 0.007, -7.459], [-3.255, 5.528, -7.422], [-9.759, 0.022, -5.5], [-11.353, 2.83, -5.624], [-6.457, -0.007, -5.489], [-8.114, 2.794, -5.485], [-3.233, -0.026, -5.489], [-4.847, 2.805, -5.565], [-0.002, 0.017, -5.62], [-1.582, 2.802, -5.553], [-11.361, 4.677, -4.904], [0.026, 1.863, -4.9], [-8.113, 4.683, -4.91], [-9.745, 1.891, -4.896], [-4.865, 4.651, -4.878], [-6.477, 1.873, -4.904], [-1.588, 4.668, -4.901], [-3.226, 1.874, -4.916], [-11.336, 4.675, -2.929], [0.0, 1.87, -2.929], [-8.097, 4.675, -2.929], [-9.716, 1.87, -2.929], [-4.858, 4.675, -2.929], [-6.478, 1.87, -2.929], [-1.619, 4.675, -2.929], [-3.239, 1.87, -2.929], [-9.716, 0.0, -2.296], [-11.336, 2.805, -2.296], [-6.478, 0.0, -2.296], [-8.097, 2.805, -2.296], [-3.239, 0.0, -2.296], [-4.858, 2.805, -2.296], [0.0, 0.0, -2.296], [-1.619, 2.805, -2.296], [-9.716, 0.0, -0.316], [-11.336, 2.805, -0.316], [-6.478, 0.0, -0.316], [-8.097, 2.805, -0.316], [-3.239, 0.0, -0.316], [-4.858, 2.805, -0.316], [0.0, 0.0, -0.316], [-1.619, 2.805, -0.316], [-11.336, 4.675, 0.316], [0.0, 1.87, 0.316], [-8.097, 4.675, 0.316], [-9.716, 1.87, 0.316], [-4.858, 4.675, 0.316], [-6.478, 1.87, 0.316], [-1.619, 4.675, 0.316], [-3.239, 1.87, 0.316], [-11.336, 4.675, 2.296], [0.0, 1.87, 2.296], [-8.097, 4.675, 2.296], [-9.716, 1.87, 2.296], [-4.858, 4.675, 2.296], [-6.478, 1.87, 2.296], [-1.619, 4.675, 2.296], [-3.239, 1.87, 2.296], [-9.716, 0.0, 2.929], [-11.336, 2.805, 2.929], [-6.478, 0.0, 2.929], [-8.097, 2.805, 2.929], [-3.239, 0.0, 2.929], [-4.858, 2.805, 2.929], [0.0, 0.0, 2.929], [-1.619, 2.805, 2.929], [-9.671, -0.047, 4.96], [-11.33, 2.733, 4.926], [-6.491, 0.061, 4.956], [-8.128, 2.838, 4.93], [-3.2, 0.036, 4.897], [-4.865, 2.825, 4.921], [-0.024, -0.044, 4.938], [-1.667, 2.825, 4.942], [-11.326, 4.628, 5.43], [-0.047, 1.851, 5.44], [-8.037, 4.654, 5.641], [-9.682, 1.83, 5.539], [-4.846, 4.71, 5.352], [-6.508, 1.955, 5.558], [-1.651, 4.672, 5.54], [-3.278, 1.877, 5.538], [-6.248, 0.276, 7.952], [-12.978, 5.574, 8.024], [-4.84, 2.855, 8.398], [-13.11, 1.814, 7.42], [-11.407, 4.522, 7.425], [-9.767, 1.664, 7.553], [-9.734, 5.335, 7.982], [-1.791, 4.68, 7.686], [-7.856, 4.8, 7.706], [-3.303, 1.768, 7.542], [-11.409, 2.621, 7.941], [-4.65, 4.896, 7.318], [-6.525, 2.134, 7.534], [-1.702, 2.716, 8.22], [-8.282, 1.969, 8.768], [-3.356, -0.007, 8.395], [-2.152, 5.442, 11.376], [-7.069, 3.959, 9.481], [-9.786, -0.785, 9.916], [-11.789, 2.589, 9.884], [-12.502, -0.008, 9.923], [-4.98, 1.003, 9.538], [-1.846, 1.483, 9.93], [-11.462, 4.26, 10.648], [-12.592, 1.46, 11.186], [-4.179, 4.247, 10.4], [-2.535, 2.652, 11.177], [-8.834, -0.092, 11.341], [-5.79, 1.333, 11.156], [-8.136, 2.309, 11.306], [-6.488, 4.505, 11.847], [-0.546, 3.72, 12.353], [-10.997, 0.009, 12.853], [-10.945, 2.758, 12.915], [-4.436, 2.786, 12.95], [-4.338, 0.016, 12.983], [-2.023, 1.463, 13.476], [-8.63, 4.157, 13.552], [-8.963, 1.421, 13.918], [-2.409, 4.245, 14.089], [-6.521, -0.199, 14.338], [0.024, 2.454, 14.57], [-0.128, -0.273, 14.71], [-6.605, 2.421, 14.522], [-10.675, 4.255, 15.274], [-4.154, 1.47, 15.258], [-10.998, 1.349, 15.668], [-4.611, 4.3, 15.603], [-8.546, -0.251, 16.113], [-2.084, 2.569, 16.218], [-2.208, -0.21, 16.49], [-8.667, 2.583, 16.292], [0.238, 3.738, 16.952], [-6.183, 0.897, 16.854], [-0.112, 0.932, 17.38], [-6.595, 3.699, 17.228], [-10.633, -0.272, 17.938], [-4.202, 2.618, 17.885], [-10.686, 2.677, 18.007], [-4.248, -0.181, 18.083]]}, "structure_relaxed_in_r2scan": {"lattice_angstrom": [[0.0, 5.61, 0.0], [-12.955, 0.0, 0.0], [-4.407, 1.344, 33.827]], "species": ["Ti", "Ti", "Pt", "Pt", "Pt", "Pt", "Pt", "Pt", "Pt", "Pt", "Ti", "Ti", "Zn", "Zn", "Pt", "Ti", "O", "Zn", "O", "O", "O", "O", "O", "O", "O", "Zn", "Ti", "Zn", "Zn", "Zn", "O", "Zn", "Zn", "O", "O", "O", "O", "O", "O", "O", "O", "Zn", "Zn", "Zn", "Zn", "Zn", "Zn", "Zn", "Zn", "O", "O", "O", "O", "O", "O", "O", "O", "Zn", "Zn", "Zn", "Zn", "Zn", "Zn", "Zn", "Zn", "O", "O", "O", "O", "O", "O", "O", "O", "Zn", "Zn", "Zn", "Zn", "Zn", "Zn", "Zn", "Zn", "O", "O", "O", "O", "O", "O", "O", "O", "Zn", "Zn", "Zn", "Zn", "Zn", "Zn", "Zn", "Zn", "O", "O", "O", "O", "O", "O", "O", "O", "Zn", "Zn", "Zn", "Zn", "Zn", "Zn", "Zn", "Zn", "O", "O", "O", "O", "O", "O", "O", "O", "Zn", "Zn", "Zn", "Zn", "Zn", "Zn", "Zn", "Zn", "Zn", "Zn", "Zn", "O", "O", "O", "Zn", "O", "O", "O", "Zn", "O", "O", "Zn", "Zn", "Ti", "Zn", "Zn", "O", "O", "O", "O", "O", "Ti", "Ti", "Pt", "Ti", "Ti", "Ti", "Pt", "Pt", "Pt", "Pt", "Pt", "Pt", "Pt", "Pt", "Pt", "Ti", "Ti", "Ti", "Ti", "Pt", "Pt", "Ti", "Ti", "Pt", "Pt", "Pt", "Pt", "Pt", "Pt", "Pt", "Pt", "Ti", "Ti", "Pt", "Pt", "Ti", "Ti"], "cartesian_positions_angstrom": [[-3.924, 5.193, -15.371], [-10.432, 2.356, -15.181], [-4.187, 2.271, -14.648], [-10.786, 5.078, -14.648], [-8.439, 1.059, -14.36], [-1.937, 3.869, -14.372], [-1.843, 0.905, -14.3], [-8.349, 3.875, -14.1], [-5.823, 0.184, -13.645], [-12.455, 2.515, -13.627], [-6.351, 2.775, -12.902], [-12.874, 5.194, -12.601], [-3.446, 5.362, -12.662], [-2.212, 2.432, -12.438], [-10.564, 0.848, -12.328], [-10.205, 3.481, -12.308], [-5.137, 3.981, -12.184], [-8.011, 0.052, -11.978], [-12.191, 3.608, -11.73], [-7.276, 2.213, -11.496], [-0.645, 0.169, -11.036], [-9.614, 3.751, -10.633], [-3.527, 5.475, -10.613], [-1.788, 2.717, -10.609], [-6.679, 5.341, -10.446], [-12.852, 1.928, -10.431], [-5.11, 4.46, -10.252], [-10.884, 5.2, -10.126], [-9.78, 1.862, -10.134], [-1.785, 4.576, -10.059], [-4.88, 2.665, -9.971], [-6.529, 1.604, -9.859], [-3.233, 1.665, -9.862], [-12.887, 1.918, -8.395], [-11.35, 4.751, -8.292], [-4.886, 4.707, -8.232], [-9.72, 1.868, -8.202], [-1.621, 4.669, -8.129], [-6.556, 1.818, -7.958], [-8.15, 4.663, -7.869], [-3.162, 1.802, -7.926], [-4.868, 2.779, -7.553], [-11.321, 2.879, -7.627], [-12.95, 0.078, -7.617], [-1.512, 2.78, -7.524], [-8.153, 2.832, -7.457], [-6.536, 5.528, -7.435], [-9.714, 0.017, -7.48], [-3.271, 5.521, -7.425], [-9.771, 0.024, -5.495], [-11.353, 2.829, -5.632], [-6.457, -0.012, -5.456], [-8.119, 2.787, -5.458], [-3.23, -0.03, -5.478], [-4.845, 2.802, -5.556], [-0.002, 0.022, -5.621], [-1.578, 2.803, -5.543], [-11.366, 4.675, -4.919], [0.031, 1.865, -4.914], [-8.123, 4.684, -4.931], [-9.752, 1.89, -4.904], [-4.862, 4.645, -4.884], [-6.474, 1.872, -4.915], [-1.585, 4.671, -4.914], [-3.225, 1.872, -4.933], [-11.336, 4.675, -2.929], [0.0, 1.87, -2.929], [-8.097, 4.675, -2.929], [-9.716, 1.87, -2.929], [-4.858, 4.675, -2.929], [-6.478, 1.87, -2.929], [-1.619, 4.675, -2.929], [-3.239, 1.87, -2.929], [-9.716, 0.0, -2.296], [-11.336, 2.805, -2.296], [-6.478, 0.0, -2.296], [-8.097, 2.805, -2.296], [-3.239, 0.0, -2.296], [-4.858, 2.805, -2.296], [0.0, 0.0, -2.296], [-1.619, 2.805, -2.296], [-9.716, 0.0, -0.316], [-11.336, 2.805, -0.316], [-6.478, 0.0, -0.316], [-8.097, 2.805, -0.316], [-3.239, 0.0, -0.316], [-4.858, 2.805, -0.316], [0.0, 0.0, -0.316], [-1.619, 2.805, -0.316], [-11.336, 4.675, 0.316], [0.0, 1.87, 0.316], [-8.097, 4.675, 0.316], [-9.716, 1.87, 0.316], [-4.858, 4.675, 0.316], [-6.478, 1.87, 0.316], [-1.619, 4.675, 0.316], [-3.239, 1.87, 0.316], [-11.336, 4.675, 2.296], [0.0, 1.87, 2.296], [-8.097, 4.675, 2.296], [-9.716, 1.87, 2.296], [-4.858, 4.675, 2.296], [-6.478, 1.87, 2.296], [-1.619, 4.675, 2.296], [-3.239, 1.87, 2.296], [-9.716, 0.0, 2.929], [-11.336, 2.805, 2.929], [-6.478, 0.0, 2.929], [-8.097, 2.805, 2.929], [-3.239, 0.0, 2.929], [-4.858, 2.805, 2.929], [0.0, 0.0, 2.929], [-1.619, 2.805, 2.929], [-9.679, -0.036, 4.935], [-11.328, 2.74, 4.911], [-6.483, 0.044, 4.916], [-8.128, 2.833, 4.908], [-3.188, 0.03, 4.878], [-4.866, 2.816, 4.902], [-0.023, -0.044, 4.925], [-1.666, 2.829, 4.925], [-11.319, 4.635, 5.462], [-0.042, 1.858, 5.458], [-8.041, 4.654, 5.648], [-9.677, 1.836, 5.571], [-4.841, 4.704, 5.365], [-6.513, 1.933, 5.565], [-1.648, 4.672, 5.579], [-3.277, 1.869, 5.554], [-6.29, 0.188, 8.024], [-12.969, 5.607, 8.059], [-4.85, 2.815, 8.41], [-13.117, 1.84, 7.418], [-11.4, 4.549, 7.437], [-9.77, 1.706, 7.572], [-9.715, 5.367, 8.049], [-1.782, 4.703, 7.676], [-7.9, 4.774, 7.634], [-3.312, 1.789, 7.531], [-11.421, 2.644, 8.004], [-4.616, 4.929, 7.294], [-6.521, 2.042, 7.508], [-1.713, 2.735, 8.258], [-8.249, 2.11, 8.734], [-3.355, 0.009, 8.395], [-2.184, 5.425, 11.428], [-6.837, 3.873, 9.646], [-9.797, -0.787, 9.945], [-11.887, 2.627, 9.912], [-12.488, 0.028, 9.935], [-5.02, 0.976, 9.545], [-1.921, 1.468, 9.886], [-11.471, 4.272, 10.666], [-12.626, 1.433, 11.247], [-4.213, 4.259, 10.393], [-2.545, 2.655, 11.16], [-8.805, -0.106, 11.363], [-5.798, 1.312, 11.188], [-8.091, 2.295, 11.322], [-6.474, 4.488, 11.979], [-0.549, 3.722, 12.346], [-10.98, 0.085, 12.892], [-10.958, 2.836, 12.918], [-4.432, 2.756, 12.924], [-4.302, -0.024, 13.01], [-2.009, 1.464, 13.469], [-8.676, 4.195, 13.576], [-8.987, 1.453, 13.917], [-2.399, 4.187, 14.11], [-6.543, -0.161, 14.366], [0.064, 2.436, 14.561], [-0.129, -0.248, 14.739], [-6.602, 2.508, 14.554], [-10.69, 4.275, 15.285], [-4.156, 1.458, 15.242], [-10.987, 1.346, 15.721], [-4.62, 4.305, 15.594], [-8.52, -0.251, 16.116], [-2.022, 2.478, 16.201], [-2.214, -0.284, 16.503], [-8.712, 2.629, 16.308], [0.24, 3.75, 16.965], [-6.203, 0.928, 16.843], [-0.078, 0.876, 17.336], [-6.587, 3.695, 17.225], [-10.59, -0.291, 17.945], [-4.183, 2.558, 17.854], [-10.689, 2.719, 18.05], [-4.235, -0.147, 18.045]]}}], "notes_on_the_results": {"notes": ["in cell 1 one or more of the contact's atoms have at least four O neighbours, as in their oxide, which the mixed layer's thickness can miss; the barrier is that of this reacted interface", "at electron barriers under 0.37 eV the Fermi level is inside r²SCAN's own conduction band, whose electrons may hold the barrier up", "in its cell the two crystals have mixed, so the interface isn't abrupt: the barrier there is that of the mixed layer found, and not of the contact's own crystal and face, and the interface energy includes the heat of that reaction, as far as this thin cell and short search let it go", "the search could add or remove atoms at the chemical potentials given, as if from a reservoir, and the interface energy includes what that gained; had the two crystals been their only source, with pure elements left over, the same cells would give 1.00 J/m², or less if those elements reacted in turn"]}, "run_times": ["structure search with the learned potential PET-MAD (189 atoms): 804 s on 16 vCPUs (Intel Xeon).", "r²SCAN relaxation in our DFT code (189 atoms): 234 s on 16 vCPUs (AMD EPYC).", "r²SCAN single point in our DFT code (189 atoms): 866 s on 16 vCPUs (AMD EPYC)."]}